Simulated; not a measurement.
{"formula": "LiSc2TaO6", "space_group": "R3", "property": "spin–orbit splittings at the band edges", "method": {"name": "r²SCAN with spin–orbit coupling", "program": "dft", "known_error": "In our tests on 11 semiconductors with no atom heavier than tellurium, r²SCAN's split-off energies were typically 5% under the measured ones (in Carrier and Wei, arXiv:cond-mat/0403409), while its gaps are usually too narrow, and its spin splittings have had only one test against measurement (Sakano et al., arXiv:1205.3005)."}, "notes": ["The bands, and so the gap, were made self-consistent with spin–orbit coupling, with no atom moved.", "Coordinates of k are in the reciprocal axes of the conventional cell.", "The remaining notes are on the crystal's structure and ground state.", "In a wide-gap oxide of Ti, V, Nb, Ta, Mo or W, the gap in r²SCAN is typically 0 to 15% below the measured edge of absorption, by our tests."], "values": {"r²SCAN_gap_without_the_coupling_eV": 4.73, "r²SCAN_gap_with_the_coupling_eV": 4.67, "valence_top_at": "near k = (0.46, 0.07, 0.37)", "conduction_bottom_at": "near k = (0.2, 0.27, 0.03)", "valence_spin_splitting_meV": 16, "conduction_spin_splitting_meV": 71}, "structure": {"cell": {"a": 5.278, "c": 14.335}, "sites": [["Li", "3a", 0, 0, 0], ["Sc", "3a", 0, 0, 0.2307], ["Sc", "3a", 0, 0, 0.7296], ["Ta", "3a", 0, 0, 0.5259], ["O", "9b", 0.0028, 0.3522, 0.7995], ["O", "9b", 0.0524, 0.6796, 0.2905]], "relaxed_in": "r²SCAN", "starting_structure": "a calculated one from the Alexandria database"}, "ground_state": {"method": "r²SCAN", "program": "dft", "energy_above_hull_meV_per_atom": 44, "magnetic_order": "none"}, "notes_on_the_results": {"notes": ["Without the coupling, neither edge is a threefold level that lies clear of the other bands, so no split-off energy is given.", "Spins at the valence edge: the band's two branches lie 16 meV apart. The edge lies 0.105 Å⁻¹ from the zone-boundary point k = (0.5, 0, 0.5), where time reversal makes them meet, and 11 meV higher than the band there. The mean of the two branches is higher at the edge too, and without the coupling the edge already lies 0.09 Å⁻¹ from that point. So it has been moved by something besides the splitting, and no linear coefficient describes it. Close to that point the band's branches part by 2αk, with α of 0.11 eV Å roughly along [0 3 −1], under 0.05 roughly along [1 3 1], and next to nothing at right angles to both, which doesn't count as the edge's.", "Spins at the conduction edge: the band's two branches lie 71 meV apart. The edge is a valley away from the k-points at which time reversal makes them meet, so it has no linear coefficient. Of such points the band comes nearest to the edge at the zone-boundary point k = (0, 0.5, 1), 71 meV higher, near which its branches part by 2αk, with α of 0.16 eV Å roughly along [2 3 1], 0.10 roughly along [1 0 0], and next to nothing at right angles to both."]}, "run_times": {"this_property": ["r²SCAN+SOC single point with band energies (10 atoms, 98 k-points, with a search for the band edges over many further k-points): 21 s on 16 vCPUs (Intel Xeon)."]}}